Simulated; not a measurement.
{"material": "amorphous SiO₂/largely crystalline HfO₂ with an oxide layer of 75% Gd and 25% Be", "family": "dipole layers between amorphous silica and largely crystalline hafnia", "design": {"dopant": "Be", "codopant": "Gd", "share": 75}, "added_cations_1e14_per_cm2": {"Be": 1.81, "Gd": 5.44}, "method": "Learned potentials made this structure. NEP89 quenched the two films, and PET-MAD relaxed them, and then, with every mass set to 25 u, melted the middle of the stack at 5000 K, held it at 3200 K for 4.5 ps, cooled it to 1400 K in 9 ps and then to 100 K, and relaxed it. r²SCAN in VASP at 420 eV (PAW, Γ point, dipole correction) then relaxed it for up to 12 steps, towards 0.12 eV/Å. Atoms tagged 0 stayed where the potentials put them, and those tagged 2 moved as one body. A threshold shift is the vacuum step of a blank, which is the same stack with a layer of HfO₂, less this stack's. The learned potential is poor for open 4f shells, so it melted Y in place of Gd, and only the DFT relaxation tells the two apart. There Gd is trivalent, with its 4f electrons held in the core, so their levels are left out of the gap. Our DFT code has no PAW file of Eu, Gd or Yb with 4f in the core, so VASP calculated these cells. The undoped ones are our DFT code's.", "check_against_measurements": "This method missed its check: for six elements, differences between mean shifts were 0.32 V off, where 0.25 was allowed and predicting no change gives 0.44. That supports a large change's direction, and not its size. The other quantities are unchecked. No measured shift was compared for Be. Measured with Gd alone, in other stacks: about −0.35 V from a cap of unknown dose, though +0.11 V without the gate's silicon overlayer (Caraveo-Frescas et al., Applied Physics Letters, 2012).", "limits": "There is no silicon channel, gate metal or fixed charge, and the layer was put at the interface by hand. The potentials have no explicit long-range electrostatics. PET-MAD's energies favour large dipoles more than r²SCAN's do, so it probably exaggerates differences between layers. The slab's free faces can set its gap. The melt's height is fixed by an assumed volume for each oxide, which the added thickness mostly repeats.", "note": "This is one small glass. Its step scatters from glass to glass by 0.6 to 1.2 V, depending on the layer, so only the mean of many is a prediction. A state's shares are of its weight inside VASP's PAW spheres, and another division would give other shares.", "zero_of_the_shifts": "The blank only adds HfO₂ to HfO₂, which should shift nothing, yet its vacuum step lies 0.26 ± 0.05 V from that of the stack with no layer, for an unknown cause. So the zero of these shifts is unsure by about that much, and those from the blank were mostly more negative than the measured ones.", "threshold_shift_of_all_cells_V": {"mean": -0.339, "standard_error": 0.062, "cells": 125, "mean_from_the_stack_with_no_layer": -0.072}, "r2SCAN": {"vacuum_step_hafnia_less_silica_eV": -0.752, "slab_gap_eV": 4.027, "highest_filled_state_shares": {"O": 0.94, "Si": 0.0, "Hf": 0.06, "Be": 0.0, "Gd": 0.0}, "lowest_empty_state_shares": {"O": 0.17, "Si": 0.0, "Hf": 0.7, "Be": 0.0, "Gd": 0.13}, "threshold_shift_V": -0.537, "largest_force_left_eV_per_angstrom": 0.549, "dopants": {"Be": {"effective_coordination_number": 3.38, "oxygen_bond_angstrom": 1.609, "share_of_its_oxygens_on_Si": 0.17, "share_of_its_oxygens_on_Hf": 0.67}, "Gd": {"effective_coordination_number": 4.78, "oxygen_bond_angstrom": 2.296, "share_of_its_oxygens_on_Si": 0.68, "share_of_its_oxygens_on_Hf": 0.52}}, "Si_O_Si_bridges": 38, "oxygens_on_one_Si": 20, "O_O_bonds": 0}, "structure_from_the_learned_potentials": {"cell_angstrom": [10.5, 10.5, 29.0], "elements": "O O O Si O Si Si Si Si O O O Si O O Si O O Si O Si O O Si O Si O Si O Si O O O O O Si O O Si O Si O O O O O O Si O O O O O O O Si O Si Si Si Si O Si O O O O O Si O O O O Hf O Hf Hf O O O O O O O O O Hf Hf O O O Hf O Hf O O O O Hf O Hf O O O Hf O Hf Hf O O O O Hf Hf Hf O Hf Hf O Hf O O O Hf Hf Hf O O O Hf O Hf O O O O O O O O Hf O O O O Be O Gd Gd Gd O O Gd O Gd Be O Gd O O O O O", "tags": "1010011110010111110000110000100011111101010100100001000111101011010101002212212212222111212111222221221121112122122111121111221212211121211112221111111111111111111", "positions_angstrom": [[2.773, 5.736, 10.273], [8.64, 5.703, 7.624], [1.898, 9.685, 9.188], [5.654, 4.928, 6.814], [6.681, 10.021, 8.923], [5.338, 0.402, 8.785], [1.535, 3.55, 11.919], [2.56, 7.069, 11.189], [1.677, 4.888, 9.37], [6.353, 4.644, 8.26], [8.553, 8.902, 7.505], [3.021, 2.902, 11.571], [1.719, 0.686, 8.605], [6.498, 3.681, 11.757], [8.906, 8.1, 12.203], [7.096, 6.764, 15.937], [4.36, 9.674, 8.282], [7.017, 3.199, 14.173], [2.967, 1.622, 6.036], [2.766, 3.223, 5.725], [8.082, 9.222, 9.003], [2.188, 3.916, 8.093], [7.658, 7.868, 9.833], [3.146, 1.397, 10.945], [8.873, 7.211, 5.476], [7.969, 4.474, 8.471], [9.904, 9.843, 5.464], [2.728, 4.519, 6.678], [4.762, 2.153, 13.331], [0.227, 0.651, 6.006], [0.451, 7.987, 6.846], [4.494, 1.259, 5.542], [7.157, 6.22, 11.743], [9.227, 9.924, 9.919], [8.308, 4.468, 10.029], [3.212, 8.781, 8.949], [1.794, 1.51, 9.966], [6.3, 8.74, 12.038], [8.563, 2.838, 6.083], [0.536, 2.472, 12.525], [8.208, 5.837, 6.053], [4.543, 1.065, 10.082], [2.876, 1.287, 7.63], [4.848, 4.727, 13.649], [8.455, 3.114, 7.696], [5.592, 3.574, 5.948], [3.38, 7.078, 12.619], [9.53, 8.482, 6.292], [0.432, 0.506, 7.621], [6.58, 5.996, 6.006], [1.726, 0.815, 5.343], [1.082, 7.627, 11.489], [4.114, 5.325, 6.94], [0.811, 6.047, 8.632], [7.326, 1.817, 5.667], [7.464, 7.804, 11.45], [2.623, 1.693, 15.104], [1.259, 1.969, 15.951], [4.174, 1.428, 14.685], [1.43, 6.865, 7.38], [5.728, 3.465, 13.169], [1.761, 5.754, 6.229], [7.745, 4.733, 11.526], [0.877, 4.089, 10.504], [8.563, 4.352, 5.397], [3.562, 8.203, 10.44], [5.712, 1.647, 7.781], [2.934, 0.17, 11.961], [5.797, 2.002, 6.21], [7.746, 6.853, 17.504], [2.737, 7.598, 8.011], [9.898, 2.016, 5.702], [8.311, 3.004, 21.843], [9.784, 10.003, 23.228], [4.308, 0.81, 19.336], [9.786, 3.003, 23.228], [1.947, 8.252, 22.125], [7.25, 8.487, 19.951], [0.58, 4.751, 23.595], [3.06, 6.502, 21.84], [9.539, 6.951, 19.292], [5.781, 6.504, 21.646], [8.639, 1.254, 23.656], [3.388, 4.753, 23.654], [8.309, 6.506, 21.844], [4.442, 4.785, 18.774], [5.461, 3.396, 19.583], [1.41, 8.089, 15.991], [0.58, 8.253, 23.598], [6.434, 2.742, 18.044], [5.78, 10.003, 21.647], [2.705, 9.997, 19.17], [1.762, 4.682, 20.034], [0.978, 6.508, 19.505], [0.534, 3.002, 21.64], [5.828, 1.252, 23.603], [3.062, 3.003, 21.839], [8.64, 8.255, 23.657], [4.534, 3.002, 23.23], [1.704, 1.241, 19.916], [7.198, 1.254, 22.132], [3.387, 1.254, 23.653], [4.329, 8.727, 18.736], [0.083, 4.896, 18.269], [7.199, 4.754, 22.13], [5.983, 5.521, 16.174], [8.156, 1.433, 18.297], [8.595, 8.553, 18.43], [0.531, 10.002, 21.641], [7.106, 4.613, 19.889], [0.532, 6.503, 21.641], [8.641, 4.756, 23.655], [5.788, 9.938, 19.529], [7.196, 8.254, 22.133], [1.949, 4.751, 22.125], [10.063, 8.59, 16.898], [3.201, 5.673, 14.129], [1.143, 4.799, 16.526], [7.876, 1.591, 16.236], [4.531, 10.002, 23.231], [3.03, 4.787, 15.998], [9.568, 0.362, 13.464], [9.331, 2.87, 19.085], [6.649, 3.435, 16.154], [1.948, 1.253, 22.124], [9.785, 6.503, 23.227], [8.322, 4.29, 16.81], [5.829, 4.752, 23.6], [0.424, 3.239, 15.287], [4.532, 6.502, 23.23], [5.784, 3.002, 21.646], [8.536, 5.142, 18.538], [8.212, 6.521, 14.828], [9.574, 10.466, 18.422], [3.387, 8.253, 23.652], [1.779, 9.725, 17.424], [0.58, 1.254, 23.595], [0.721, 6.24, 15.205], [0.696, 8.933, 14.331], [7.034, 1.15, 19.977], [0.789, 2.958, 19.447], [3.059, 10.003, 21.84], [8.308, 10.004, 21.844], [5.828, 8.253, 23.605], [8.966, 4.542, 12.595], [10.456, 10.271, 14.54], [3.253, 7.375, 15.389], [4.324, 9.126, 12.625], [9.808, 6.504, 13.429], [6.446, 10.35, 15.759], [1.781, 4.809, 12.973], [5.177, 1.874, 15.882], [10.427, 9.622, 11.637], [6.296, 8.162, 15.789], [9.353, 2.537, 13.776], [0.138, 10.077, 17.272], [7.019, 10.024, 17.84], [4.197, 6.474, 17.393], [4.546, 10.347, 14.505], [1.847, 8.277, 19.973], [1.902, 6.637, 17.646], [0.282, 0.652, 15.903], [1.473, 2.653, 17.436]]}, "structure_after_r2SCAN": {"cell_angstrom": [10.5, 10.5, 29.0], "elements": "O O O Si O Si Si Si Si O O O Si O O Si O O Si O Si O O Si O Si O Si O Si O O O O O Si O O Si O Si O O O O O O Si O O O O O O O Si O Si Si Si Si O Si O O O O O Si O O O O Hf O Hf Hf O O O O O O O O O Hf Hf O O O Hf O Hf O O O O Hf O Hf O O O Hf O Hf Hf O O O O Hf Hf Hf O Hf Hf O Hf O O O Hf Hf Hf O O O Hf O Hf O O O O O O O O Hf O O O O Be O Gd Gd Gd O O Gd O Gd Be O Gd O O O O O", "tags": "1010011110010111110000110000100011111101010100100001000111101011010101002212212212222111212111222221221121112122122111121111221212211121211112221111111111111111111", "positions_angstrom": [[2.911, 5.645, 10.134], [8.64, 5.703, 7.624], [1.924, 9.674, 9.194], [5.654, 4.928, 6.814], [6.681, 10.021, 8.923], [5.348, 0.386, 8.75], [1.642, 3.401, 11.859], [2.756, 6.946, 11.079], [1.698, 4.874, 9.344], [6.353, 4.644, 8.26], [8.553, 8.902, 7.505], [3.154, 2.777, 11.584], [1.719, 0.686, 8.605], [6.83, 3.474, 11.648], [9.188, 7.97, 12.087], [7.739, 6.421, 15.703], [4.365, 9.684, 8.203], [7.326, 2.998, 14.073], [2.967, 1.622, 6.036], [2.766, 3.223, 5.725], [8.082, 9.222, 9.003], [2.188, 3.916, 8.093], [7.695, 7.845, 9.832], [3.214, 1.272, 10.964], [8.873, 7.211, 5.476], [7.969, 4.474, 8.471], [9.904, 9.843, 5.464], [2.728, 4.519, 6.678], [5.204, 1.799, 13.125], [0.227, 0.651, 6.006], [0.451, 7.987, 6.846], [4.494, 1.259, 5.542], [7.4, 6.09, 11.749], [9.256, 9.871, 9.923], [8.483, 4.471, 9.966], [3.249, 8.784, 8.908], [1.837, 1.451, 10.0], [6.538, 8.588, 12.128], [8.563, 2.838, 6.083], [0.699, 2.249, 12.419], [8.208, 5.837, 6.053], [4.582, 0.984, 10.071], [2.876, 1.287, 7.63], [5.084, 4.413, 13.441], [8.455, 3.114, 7.696], [5.592, 3.574, 5.948], [3.629, 6.857, 12.454], [9.53, 8.482, 6.292], [0.432, 0.506, 7.621], [6.58, 5.996, 6.006], [1.726, 0.815, 5.343], [1.27, 7.442, 11.435], [4.114, 5.325, 6.94], [0.811, 6.047, 8.632], [7.326, 1.817, 5.667], [7.694, 7.682, 11.463], [3.084, 1.452, 14.828], [1.813, 1.723, 15.795], [4.65, 1.159, 14.544], [1.43, 6.865, 7.38], [6.055, 3.204, 13.036], [1.761, 5.754, 6.229], [8.013, 4.61, 11.505], [0.967, 4.036, 10.492], [8.563, 4.352, 5.397], [3.67, 8.161, 10.356], [5.712, 1.647, 7.781], [3.022, 0.014, 11.941], [5.797, 2.002, 6.21], [8.334, 6.505, 17.288], [2.737, 7.598, 8.011], [9.898, 2.016, 5.702], [9.036, 2.585, 21.54], [10.51, 9.584, 22.925], [5.074, 0.59, 19.152], [10.512, 2.584, 22.925], [2.673, 7.834, 21.822], [7.917, 8.141, 19.661], [1.306, 4.332, 23.292], [3.786, 6.084, 21.537], [10.204, 6.668, 19.03], [6.507, 6.086, 21.343], [9.365, 0.835, 23.353], [4.114, 4.334, 23.351], [9.034, 6.087, 21.541], [5.257, 3.995, 18.179], [6.072, 2.614, 19.288], [2.071, 7.832, 15.801], [1.305, 7.835, 23.296], [7.111, 2.112, 17.756], [6.506, 9.584, 21.344], [3.393, 9.628, 18.986], [2.473, 4.313, 19.728], [1.603, 6.136, 19.264], [1.259, 2.583, 21.337], [6.554, 0.834, 23.3], [3.788, 2.584, 21.537], [9.365, 7.836, 23.354], [5.26, 2.583, 22.927], [2.437, 0.868, 19.646], [7.923, 0.835, 21.829], [4.113, 0.835, 23.35], [5.018, 8.484, 18.52], [0.646, 4.548, 18.091], [7.925, 4.335, 21.827], [6.57, 5.23, 15.873], [8.872, 1.068, 17.924], [9.256, 8.205, 18.144], [1.257, 9.583, 21.338], [7.776, 4.104, 19.608], [1.257, 6.085, 21.338], [9.366, 4.337, 23.352], [6.534, 9.613, 19.236], [7.921, 7.836, 21.83], [2.675, 4.332, 21.822], [10.71, 8.268, 16.621], [3.514, 5.451, 13.942], [1.689, 4.546, 16.347], [8.508, 1.29, 15.844], [5.257, 9.584, 22.928], [3.553, 4.471, 15.768], [9.954, 0.05, 13.519], [10.082, 2.37, 18.77], [7.017, 3.172, 16.057], [2.674, 0.835, 21.821], [10.51, 6.085, 22.925], [8.769, 3.899, 16.687], [6.554, 4.334, 23.297], [0.875, 2.968, 15.215], [5.258, 6.083, 22.927], [6.509, 2.583, 21.343], [9.112, 4.84, 18.327], [8.922, 6.156, 14.688], [10.246, 10.04, 18.265], [4.112, 7.834, 23.349], [2.43, 9.385, 17.266], [1.305, 0.835, 23.293], [1.388, 6.006, 14.992], [1.484, 8.828, 14.202], [7.78, 0.778, 19.695], [1.48, 2.576, 19.197], [3.785, 9.584, 21.538], [9.034, 9.585, 21.541], [6.553, 7.834, 23.302], [9.267, 4.373, 12.501], [11.049, 10.038, 14.458], [3.887, 7.081, 15.179], [4.488, 8.946, 12.615], [10.392, 6.272, 13.113], [7.104, 9.979, 15.36], [1.897, 4.672, 12.875], [5.626, 1.666, 15.717], [10.69, 9.564, 11.509], [6.99, 7.834, 15.528], [9.619, 2.296, 13.868], [0.802, 9.732, 17.12], [7.718, 9.693, 17.508], [4.822, 5.984, 17.164], [5.012, 10.071, 14.449], [2.57, 7.869, 19.7], [2.509, 6.282, 17.422], [0.858, 0.393, 15.838], [2.183, 2.398, 17.237]]}, "run_times": ["melt and quench of 2 cells with the learned potential PET-MAD, 64 runs (163 atoms): 2,070 to 7,181 s each on 4 vCPUs (AMD EPYC, Intel Xeon).", "r²SCAN relaxation in VASP, 127 runs (163 atoms): 736 to 7,932 s each on 16 vCPUs (AMD EPYC, Intel Xeon).", "HSE06 single point in VASP, 4 runs (163 atoms): 1,262 to 3,246 s each on 16 vCPUs (AMD EPYC)."]}